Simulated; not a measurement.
{"formula": "ScTiCu4Ga2", "space_group": "P4/mmm", "property": "surface energy and work function", "of": {"face": "(1 0 0)", "terminations": ["ScCu2Ga, with TiCu2Ga at 2.14 Å beneath it as cut", "TiCu2Ga, with ScCu2Ga at 2.14 Å beneath it as cut"]}, "method": {"name": "r²SCAN on a slab", "program": "dft", "known_error": "In our r²SCAN tests, work functions were 0.2 eV too low on average and up to 0.7 (37 faces of 16 crystals), and five elements' mean surface energies within 21% of measurement; compounds' are untested."}, "notes": ["The surface stress is rough: in our test on one face of a metal, it went from 0.8 to 1.9 N/m with the mesh and the thickness.", "The cut breaks 15.5 Cu–Cu (3.02 Å), 15.5 Cu–Ga (2.58 to 2.66 Å), 7.7 Sc–Cu (2.66 Å), 7.7 Sc–Ga (3.02 Å), 7.7 Ti–Cu (2.58 Å) and 7.7 Ti–Ga (3.02 Å) bonds per nm², for the two new faces together.", "The slab's two sides differ, so its energy and stress are their means, and any pair of numbers is in the order of the terminations.", "The slab is bare and stoichiometric. A learned potential (PET-OMat) chose its cut and starting positions, from which r²SCAN relaxed it, with its middle held. A reconstruction may have been missed, and no other thickness was tried."], "structure": {"cell": {"a": 4.274, "c": 6.045}, "sites": [["Sc", "1a", 0, 0, 0], ["Ti", "1d", 0.5, 0.5, 0.5], ["Cu", "4i", 0, 0.5, 0.262], ["Ga", "1b", 0, 0, 0.5], ["Ga", "1c", 0.5, 0.5, 0]], "relaxed_in": "r²SCAN", "starting_structure": "a calculated one from the Open Quantum Materials Database", "slab": {"atoms": 24, "thickness_A": 12.8, "surface_cell": {"a": 4.27, "b": 6.05, "gamma": 90.0}}}, "values": {"mean_surface_energy_J_per_m2": 1.7, "work_function_eV": [4.04, 4.61], "mean_tensile_surface_stress_averaged_over_directions_N_per_m": 2.5, "outer_atoms_move_out_from_slab_middle_A": [{"Sc": 0.18, "Cu": -0.08, "Ga": -0.02}, {"Ti": -0.09, "Cu": 0.09, "Ga": -0.02}]}, "ground_state": {"method": "r²SCAN", "program": "dft", "energy_above_hull_meV_per_atom": 10, "magnetic_order": "none"}, "run_times": {"this_property": ["The learned potential PET-OMat, first guess at the structure, which DFT may not use (8 atoms): 11 s on 4 vCPUs (AMD EPYC).", "The learned potential PET-OMat, screening and relaxations of candidate slabs, 4 runs (at most 112 atoms): from 26 s (1 face) to 4.0 min (13 faces) on 16 vCPUs, summing to 6.0 min.", "r²SCAN relaxation in a fixed cell, 4 runs (24 atoms, cell with vacuum): from 40 s (81 k-points, 4 steps) to 1.7 min (45 k-points, 5 steps) on 16 vCPUs (Intel Xeon), summing to 5.0 min.", "r²SCAN single point, 4 runs (24 atoms, cell with vacuum): from 35 s (169 k-points) to 1.9 min (104 k-points) on 16 vCPUs (Intel Xeon), summing to 4.7 min.", "r²SCAN single point, 3 runs (8 atoms): from 29 s (1,859 k-points) to 82 s (1,976 k-points) on 4 vCPUs (Intel Xeon), summing to 2.7 min.", "Together these used 4.4 vCPU-hours.", "These runs were for 4 cuts of its faces together."]}}